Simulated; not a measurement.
{"formula": "Sn2P2O7", "space_group": "P-1", "property": "lattice thermal conductivity", "of": {"temperature_K": 600}, "method": {"name": "the phonons' Boltzmann equation with three-phonon, four-phonon and isotope scattering, and wave-like tunnelling between branches, on forces from r²SCAN", "program": "The DFT code, phono3py 4.13 and FourPhonon 1.3, with our own scripts for the force constants", "known_error": "In our tests near 300 K, some in PBEsol, crystals that were too anharmonic for this method or had imaginary modes came out at 0.3 to 4 times the measured value."}, "notes": ["An element's sites are numbered in the order in which the structure lists them.", "Wavevectors q are in the reciprocal axes of the conventional cell.", "The values leave out spin–orbit coupling.", "The remaining notes are on the crystal's structure and ground state.", "The gap in r²SCAN is typically 20 to 30% too narrow, by our tests."], "caution": "Some of these results are doubtful; see the notes after them.", "values": {"conductivity_W_per_m_K": null}, "structure": {"cell": {"a": 5.32, "b": 11.554, "c": 11.699, "alpha": 99.82, "beta": 98.19, "gamma": 97.97}, "sites": [["Sn", "2i", 0.1549, 0.341, 0.4662], ["Sn", "2i", 0.2294, 0.8631, 0.9698], ["Sn", "2i", 0.2854, 0.0053, 0.6444], ["Sn", "2i", 0.3113, 0.5584, 0.1297], ["P", "2i", 0.1824, 0.2161, 0.8473], ["P", "2i", 0.1961, 0.7642, 0.3496], ["P", "2i", 0.2974, 0.62, 0.7626], ["P", "2i", 0.303, 0.1727, 0.2395], ["O", "2i", 0.0345, 0.7678, 0.0833], ["O", "2i", 0.0937, 0.2531, 0.7226], ["O", "2i", 0.1344, 0.5979, 0.6403], ["O", "2i", 0.1349, 0.1791, 0.3353], ["O", "2i", 0.1514, 0.1249, 0.1167], ["O", "2i", 0.1534, 0.7593, 0.4752], ["O", "2i", 0.1817, 0.6939, 0.8545], ["O", "2i", 0.2295, 0.0882, 0.8171], ["O", "2i", 0.3335, 0.8847, 0.3389], ["O", "2i", 0.3196, 0.6602, 0.2996], ["O", "2i", 0.3533, 0.5035, 0.7947], ["O", "2i", 0.429, 0.3009, 0.9056], ["O", "2i", 0.4217, 0.3105, 0.2458], ["O", "2i", 0.4695, 0.8913, 0.7382]], "relaxed_in": "r²SCAN", "starting_structure": "a measured one from the Crystallography Open Database"}, "ground_state": {"method": "r²SCAN", "program": "dft", "energy_above_hull_meV_per_atom": 0, "magnetic_order": "none"}, "notes_on_the_results": {"notes": ["The conductivity isn't settled, since the calculation gives its phonons a mean width of 27.2% of their frequencies, counting none as over 100%, which is too wide for the method, whose limit is 8%. That width may be the method's error, since the crystal has stiff bonds, with phonons up to 1192 cm⁻¹, and where such bonds swing, as in a molecular ion, this method can overstate four-phonon scattering. Without four-phonon scattering, whose calculated rates are unsure once they are so high, the mean width would be 6.6%. The fitted force constants give no imaginary phonon.", "The solution itself came to 0.80 W/(m K), as a mean over directions. That and the figures below may be far off, and count as no values. In our tests, crystals that were too anharmonic mostly came out at 0.4 to 0.9 times their measured conductivities, but CuI at 4 times. The force constants were fitted to the forces in 142 randomly displaced supercells, with Born charges found by perturbation theory with r²SCAN.", "By direction, the solution came to 0.80 W/(m K) along a, 0.80 along b and 0.78 along c, and its principal values are 0.75, 0.81 and 0.83. The lowest lies 37° from c.", "The heat capacity is 2.30 MJ/(m³ K). In displacements as large as classical thermal motion's, the cubic forces are 20% of the harmonic ones. The strongest bonds set that figure, which says little of a loosely held atom. Over all the modes, most of which carry little heat, the phonons' widths are on average 27.2% of their frequencies, and would be 6.6% without four-phonon scattering. Four-phonon collisions make 60% of the scattering of those that carry the heat.", "Half of the heat is carried by phonons below 120 cm⁻¹, and nine tenths below 919, in a spectrum that reaches 1192 and whose widest gap runs from 749 to 902. Half is carried by free paths of over 0.15 nm, in modes that hold 8.0% of the heat capacity. Half is carried by phonons that are faster than 0.82 km/s, and half by those that live longer than 0.21 ps. These medians follow whichever modes still carry the heat, so more scattering can raise them.", "By frequency, in steps of 200 cm⁻¹ from zero, the shares of the heat are 55, 19, 14, 1, 2 and 9%. By branch, counted from the lowest at each wavevector, the first 6 carry 8, 10, 3, 2, 1 and 2%, and the other 126 together 73%.", "These are the 8 modes with the largest shares of the heat on this mesh of 81 wavevectors, each with its number of equivalent wavevectors, its frequency, speed and lifetime, and their joint share: branch 2 at q = (1/9, 0, 0), ×2, 15 cm⁻¹, 2.1 km/s, 1.1 ps, 2.4%; branch 2 at q = (1/9, −1/3, 0), ×2, 23 cm⁻¹, 1.9 km/s, 0.87 ps, 2.3%; branch 1 at q = (1/9, 0, 0), ×2, 14 cm⁻¹, 2.0 km/s, 0.91 ps, 1.8%; branch 11 at q = (−1/9, 1/3, 1/3), ×2, 57 cm⁻¹, 1.7 km/s, 0.93 ps, 1.5%; branch 1 at q = (0, 0, 1/3), ×2, 13 cm⁻¹, 1.4 km/s, 0.92 ps, 1.4%; branch 2 at q = (1/9, 0, −1/3), ×2, 21 cm⁻¹, 2.0 km/s, 0.39 ps, 1.1%; branch 2 at q = (0, 0, 1/3), ×2, 18 cm⁻¹, 1.1 km/s, 1.2 ps, 1.1%; branch 1 at q = (1/9, 1/3, 0), ×2, 17 cm⁻¹, 1.8 km/s, 0.56 ps, 1.1%. The modes nearest Γ also stand for the longer waves that the mesh misses, so their shares, and those of the lowest frequencies, depend on the mesh. The four-phonon rates are sampled at random, so the lifetime and share of a mode that is scattered mostly that way can be far off.", "It would be 20% higher without four-phonon scattering, the same with one isotope of each element, and the same by relaxation times, which treat every collision as resisting the flow. Tunnelling between modes gives 95% of it, or 0.76 W/(m K), which is left out of the shares of the heat above. In grains of 100 nm, whose walls scatter every phonon, it is 0.80 W/(m K), or 100% as much. That includes 0.76 W/(m K) of tunnelling, which was calculated again with the walls' scattering added to the modes' widths. Of the heat in those grains, tunnelling aside, half is carried below 120 cm⁻¹ and nine tenths below 919, and the lowest three branches carry 21%. With tunnelling, the conductivity within such a grain is 0.80 W/(m K) along a, 0.80 along b and 0.78 along c. Tunnelling isn't calculated again for the mean values without four-phonon scattering and with one isotope of each element, but is held at 0.76 W/(m K).", "By the fitted force constants, the lowest optical mode at Γ is 25 cm⁻¹, with 56% of its kinetic energy on Sn (23% on Sn2 and 15% on Sn4), 32% on O and 12% on P; and the lowest mode of the waves that double the cell, at q = (0, 1/2, 0), is 15 cm⁻¹, with 55% of its kinetic energy on Sn (21% on Sn2 and 17% on Sn3), 32% on O and 13% on P. Under 40 cm⁻¹ the fit can be off by tens of cm⁻¹, and can hide a weak instability. A mode can be low because its atoms are heavy, so these shares needn't show which atom is held most loosely.", "At 600 K its phonons are strongly damped. Heat then also shifts their frequencies, which is left out, and can change the value by a third or more. The widths and the four-phonon share may be too high, and the conductivity too low, since the crystal has stiff bonds, with phonons up to 1192 cm⁻¹, and where such bonds swing, as in a molecular ion, this method can overstate four-phonon scattering.", "In its harmonic spectrum, by frozen waves, a mode at Γ or on the zone's boundary is too soft, beside the calculation's noise, to be sure of its frequency or that it's real."]}, "run_times": {"this_property": ["Drawing of randomly displaced supercells: 9 s on 4 vCPUs (AMD EPYC).", "r²SCAN single point, 146 runs: from 8 s (132 atoms, 1 k-point) to 68 s (220 atoms, 4 k-points) on 16 vCPUs, summing to 55 min.", "r²SCAN DFPT permittivity and Born charges with their ground state (44 atoms, 16 k-points, further k-points of its own for the field's response): 54 s on 16 vCPUs (AMD EPYC).", "phono3py and FourPhonon, phonon Boltzmann transport with three-phonon scattering and randomly sampled four-phonon processes, after a fit of force constants to given forces (44 atoms, 81 three-phonon q-points): 84 min on 16 vCPUs (Intel Xeon).", "Together these used 37 vCPU-hours."]}}